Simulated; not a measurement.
{"formula": "CsHSO4", "space_group": "P2_1/c", "property": "Bader charges", "method": {"name": "r²SCAN, with Bader's analysis of the density", "program": "our DFT code", "known_error": "In our tests on over 100 crystals, our DFT code's and VASP's mean charges of an element differed by 0.01 e in the median, and by about 0.3 e at most, in perchlorates, where our DFT code's match a calculation with all the electrons."}, "notes": ["Sites are numbered by element in the order of the structure's list, and are given only where an element's atoms differ by 0.05 e or more.", "A Bader charge is not an oxidation state: in a salt it's usually smaller, and in an alloy it also counts how the atoms share the space.", "Our own script averages the atoms' charges, and gives any maximum of the density on a bond between two like atoms of a non-metal or metalloid to those atoms.", "The remaining notes are on the crystal's structure and ground state.", "The gap in r²SCAN is typically 20 to 30% too narrow, by our tests."], "values": {"mean_charges_e": {"Cs": 0.93, "H": 0.66, "S": 4.03, "O": -1.4}, "charges_of_unlike_sites_e": {"O1": -1.43, "O2": -1.43, "O3": -1.43, "O4": -1.33}, "mean_basin_volumes_Å3": {"Cs": 36.0, "H": 1.4, "S": 3.8, "O": 18.1}}, "structure": {"cell": {"a": 7.783, "b": 8.172, "c": 7.732, "beta": 110.61}, "sites": [["Cs", "4e", 0.2147, 0.1292, 0.2088], ["H", "4e", 0.3701, 0.7049, 0.9529], ["S", "4e", 0.2479, 0.6316, 0.2216], ["O", "4e", 0.1025, 0.7507, 0.142], ["O", "4e", 0.1951, 0.0014, 0.8167], ["O", "4e", 0.3323, 0.5729, 0.0901], ["O", "4e", 0.4134, 0.727, 0.368]], "relaxed_in": "r²SCAN", "starting_structure": "a measured one from the Crystallography Open Database"}, "ground_state": {"method": "r²SCAN", "program": "our DFT code", "energy_above_hull_meV_per_atom": 0, "magnetic_order": "none"}, "run_times": {"this_property": ["Our DFT code, r²SCAN single point with Bader charges (28 atoms, 90 k-points): 19 s on 16 vCPUs (AMD EPYC)."]}}